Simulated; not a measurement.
{"formula": "CoNbO4", "space_group": "C2/m", "property": "surface energy and band edges", "of": {"face": "(0 0 1)", "termination": "2 O, with Co at 0.20 Å beneath it as cut"}, "method": {"name": "r²SCAN+U (U = 2.3 eV on Co) on a slab, with HSE06 for the band edges that are marked so", "program": "dft", "known_error": "In our tests on ten faces, ionisation energies were on average 0.4 eV off in HSE06 and 0.8 in r²SCAN, and up to 1.1 and 1.7 too low (MgO), and seven faces' affinities 0.3 and 0.4 eV off on average, and up to 0.9 and 1.2; the surface energy is untested. No slab in those tests had a U."}, "notes": ["The slab has no spin, so any moment that Co would take up at the face is left out.", "The band edges are the crystal's own, and leave out the face's states in the gap.", "The cut breaks 8.7 Co–O (1.91 Å) and 8.7 Nb–O (2.30 Å) bonds per nm², for the two new faces together.", "With a U, the d or f electrons at a face may have several states, and no other was sought.", "The slab is bare and stoichiometric. A learned potential (PET-OMat) chose its cut and starting positions, from which r²SCAN+U relaxed it, with its middle held. A reconstruction may have been missed.", "The remaining notes are on the crystal's structure and ground state.", "In a compound of low-spin Fe, Co or Ni without moments, the gap in r²SCAN+U can be too wide as well as too narrow."], "caution": "Some of these results are doubtful; see the notes after them.", "structure": {"cell": {"a": 12.075, "b": 3.803, "c": 6.456, "beta": 107.86}, "sites": [["Co", "4i", 0.2052, 0, 0.3283], ["Nb", "4i", 0.1049, 0, 0.7365], ["O", "4i", 0.0569, 0, 0.3625], ["O", "4i", 0.1438, 0, 0.026], ["O", "4i", 0.2639, 0, 0.6395], ["O", "4i", 0.3587, 0, 0.3025]], "relaxed_in": "r²SCAN+U (U = 2.3 eV on Co)", "starting_structure": "a measured one from the Crystallography Open Database", "slab": {"atoms": 36, "thickness_A": 18.4, "surface_cell": {"a": 3.8, "b": 6.33, "gamma": 107.5}}}, "values": {"surface_energy_J_per_m2": 1.21, "ionisation_energy_eV": 7.31, "electron_affinity_eV": 5.18, "ionisation_energy_hse06_eV": 8.06, "electron_affinity_hse06_eV": 4.68, "gap_at_face_eV": 1.35, "filled_surface_states_above_valence_top_eV": 0.78, "tensile_surface_stress_averaged_over_directions_N_per_m": 3.7, "outer_atoms_move_out_from_slab_middle_A": {"O": -0.02}}, "ground_state": {"method": "r²SCAN+U", "program": "dft", "energy_above_hull_meV_per_atom": 48, "magnetic_order": "none"}, "notes_on_the_results": {"notes": ["The band edges in HSE06 rest on its gap for the crystal, of 3.37 eV. If this gap lies between the filled and the empty d levels of Co, HSE06 may overstate it, since in pyrite it sets such levels over 1 eV farther apart than GW does (Zhang and Jiang, 2021, Front. Chem. 9, 747972)."]}, "run_times": {"this_property": ["The learned potential PET-OMat, first guess at the structure, which DFT may not use (12 atoms): 8 s on 4 vCPUs (Intel Xeon).", "The learned potential PET-OMat, screening and relaxations of candidate slabs, 3 runs (at most 128 atoms): from 49 s (1 face) to 7.5 min (15 faces) on 16 vCPUs (AMD EPYC), summing to 10 min.", "r²SCAN+U relaxation in a fixed cell, 6 runs (cell with vacuum): from 13 s (24 atoms, 15 k-points, 6 steps) to 57 s (108 atoms, 6 k-points, 7 steps) on 16 vCPUs (AMD EPYC), summing to 2.6 min.", "r²SCAN+U single point, 7 runs: from 12 s (12 atoms, 144 k-points) to 35 s (24 atoms, 24 k-points, cell with vacuum) on 4 vCPUs (AMD EPYC), summing to 2.4 min.", "r²SCAN+U single point, 5 runs (cell with vacuum): from 18 s (36 atoms, 36 k-points) to 34 s (108 atoms, 8 k-points) on 16 vCPUs (AMD EPYC), summing to 2.0 min.", "r²SCAN+U single point with band energies, 3 runs (cell with vacuum): from 29 s (36 atoms, 36 k-points, bands at 32 k-points) to 81 s (108 atoms, 8 k-points, bands at 17 k-points) on 16 vCPUs (AMD EPYC), summing to 2.3 min.", "r²SCAN+U single point with band energies (12 atoms, 72 k-points, bands at 1 k-point): 8 s on 4 vCPUs (AMD EPYC).", "HSE06 single point with band energies (12 atoms, 72 k-points, bands at 3 k-points): 18 s on 16 vCPUs (AMD EPYC).", "HSE06 single point, 3 runs (cell with vacuum): from 25 s (24 atoms, 8 k-points) to 98 s (72 atoms, 4 k-points) on 16 vCPUs (AMD EPYC), summing to 2.5 min.", "Together these used 5.6 vCPU-hours.", "These runs were for 3 cuts of its faces together."]}}